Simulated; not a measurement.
{"formula": "SrMn(PO4)2", "space_group": "C2/m", "property": "band gap and magnetic moments under pressure", "method": {"name": "r²SCAN+U (U = 1.7 eV on Mn), from cells of slightly less and more volume with the shape and atoms relaxed, at 0 K", "program": "dft", "known_error": "In our tests of r²SCAN on nine mostly stiff crystals without moments, the gap's dE/d ln V was on average 1.0 eV from the measured one and its dE/dP 7 meV per GPa, though a soft crystal's error per GPa can be many times that, and those tests say nothing of a magnet's slopes."}, "notes": ["The remaining notes are on the crystal's structure and ground state.", "In our tests on oxides, the gap in r²SCAN with a U missed measured ones by 0.5 eV on average, and was about as often too wide as too narrow.", "r²SCAN+U can choose the wrong magnetic order, or give one to a crystal that really has none."], "structure": {"cell": {"a": 7.866, "b": 5.122, "c": 7.31, "beta": 94.16}, "sites": [["Sr", "2a", 0, 0, 0], ["Mn", "2c", 0, 0, 0.5], ["P", "4i", 0.3686, 0, 0.7062], ["O", "4i", 0.2338, 0, 0.5455], ["O", "4i", 0.3086, 0, 0.8976], ["O", "8j", 0.017, 0.2535, 0.3115]], "relaxed_in": "r²SCAN+U (U = 1.7 eV on Mn)", "starting_structure": "a calculated one from the Open Quantum Materials Database"}, "values": {"gap_slope_with_pressure_meV_per_GPa": 48.6, "gap_slope_with_log_volume_eV": -3.55, "least_direct_gap_slope_with_log_volume_eV": -3.51, "log_moment_slope_with_log_volume": 0.23, "hydrostatic_bulk_modulus_GPa": 73.0}, "ground_state": {"method": "r²SCAN+U", "program": "dft", "energy_above_hull_meV_per_atom": 0, "band_gap_eV": 2.12, "magnetic_order": "antiferromagnetic"}, "notes_on_the_results": {"notes": ["With 2% less and more volume (steps of 0.02 in ln V), and the shape and atoms relaxed, in the same magnetic order, the pressure changes by +1.52 and −1.40 GPa, which is a bulk modulus of 73.0 GPa. Each 1% of volume changes a by 0.47%, b by 0.10% and c by 0.41%, and the angles too.", "The r²SCAN+U gap changes by +71 meV when squeezed and by −71 meV when stretched, so dE/d ln V is −3.55 eV and dE/dP is 48.6 meV per GPa.", "The least direct gap changes by +70 meV when squeezed and by −70 meV when stretched, so its dE/d ln V is −3.51 eV and its dE/dP is 48.0 meV per GPa.", "The integral of the spin density's size, which is 0.28 μB per atom, changes by −0.45% when squeezed and by +0.48% when stretched, so d ln m/d ln V is 0.23."]}, "run_times": {"this_property": ["r²SCAN+U relaxation in a fixed cell, 11 runs (24 atoms, 160 k-points, spin-polarised): from 43 s (4 steps) to 99 s (5 steps) on 16 vCPUs (AMD EPYC), summing to 11 min.", "r²SCAN+U single point with band energies, 3 runs (24 atoms, 160 k-points, spin-polarised): from 40 s to 57 s (both of those: bands at 83 k-points) on 16 vCPUs (AMD EPYC), summing to 2.3 min.", "Together these used 3.5 vCPU-hours."]}}